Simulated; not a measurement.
{"material": "amorphous SiO₂/largely crystalline HfO₂ with an oxide layer of 50% Gd and 50% Y", "family": "dipole layers between amorphous silica and largely crystalline hafnia", "design": {"dopant": "Y", "codopant": "Gd", "share": 50}, "added_cations_1e14_per_cm2": {"Gd": 3.63, "Y": 3.63}, "method": "Learned potentials made this structure. NEP89 quenched the two films, and PET-MAD relaxed them, and then, with every mass set to 25 u, melted the middle of the stack at 5000 K, held it at 3200 K for 4.5 ps, cooled it to 1400 K in 9 ps and then to 100 K, and relaxed it. r²SCAN in VASP at 420 eV (PAW, Γ point, dipole correction) then relaxed it for up to 12 steps, towards 0.12 eV/Å. Atoms tagged 0 stayed where the potentials put them, and those tagged 2 moved as one body. A threshold shift is the vacuum step of a blank, which is the same stack with a layer of HfO₂, less this stack's. The learned potential is poor for open 4f shells, so it melted Y in place of Gd, and only the DFT relaxation tells the two apart. There Gd is trivalent, with its 4f electrons held in the core, so their levels are left out of the gap. Our DFT code has no PAW file of Eu, Gd or Yb with 4f in the core, so VASP calculated these cells. The undoped ones are our DFT code's.", "check_against_measurements": "This method missed its check: for six elements, differences between mean shifts were 0.32 V off, where 0.25 was allowed and predicting no change gives 0.44. That supports a large change's direction, and not its size. The other quantities are unchecked. Measured with Gd alone, in other stacks: about −0.35 V from a cap of unknown dose, though +0.11 V without the gate's silicon overlayer (Caraveo-Frescas et al., Applied Physics Letters, 2012). Measured with Y alone, in other stacks: −0.14 V for 0.1 nm of its oxide, and −0.22 V for 0.7 nm (Zheng et al., IEEE Transactions on Electron Devices, 2022).", "limits": "There is no silicon channel, gate metal or fixed charge, and the layer was put at the interface by hand. The potentials have no explicit long-range electrostatics. PET-MAD's energies favour large dipoles more than r²SCAN's do, so it probably exaggerates differences between layers. The slab's free faces can set its gap. The melt's height is fixed by an assumed volume for each oxide, which the added thickness mostly repeats.", "note": "This is one small glass. Its step scatters from glass to glass by 0.6 to 1.2 V, depending on the layer, so only the mean of many is a prediction. A state's shares are of its weight inside VASP's PAW spheres, and another division would give other shares.", "zero_of_the_shifts": "The blank only adds HfO₂ to HfO₂, which should shift nothing, yet its vacuum step lies 0.26 ± 0.05 V from that of the stack with no layer, for an unknown cause. So the zero of these shifts is unsure by about that much, and those from the blank were mostly more negative than the measured ones.", "threshold_shift_of_all_cells_V": {"mean": -0.5, "standard_error": 0.072, "cells": 128, "mean_from_the_stack_with_no_layer": -0.236}, "r2SCAN": {"vacuum_step_hafnia_less_silica_eV": -1.099, "slab_gap_eV": 4.202, "highest_filled_state_shares": {"Si": 0.0, "O": 0.92, "Hf": 0.04, "Gd": 0.03, "Y": 0.02}, "lowest_empty_state_shares": {"Si": 0.0, "O": 0.14, "Hf": 0.86, "Gd": 0.0, "Y": 0.0}, "threshold_shift_V": -0.819, "largest_force_left_eV_per_angstrom": 0.201, "dopants": {"Gd": {"effective_coordination_number": 5.5, "oxygen_bond_angstrom": 2.292, "share_of_its_oxygens_on_Si": 0.41, "share_of_its_oxygens_on_Hf": 0.59}, "Y": {"effective_coordination_number": 4.93, "oxygen_bond_angstrom": 2.243, "share_of_its_oxygens_on_Si": 0.42, "share_of_its_oxygens_on_Hf": 0.58}}, "Si_O_Si_bridges": 42, "oxygens_on_one_Si": 12, "O_O_bonds": 0}, "structure_from_the_learned_potentials": {"cell_angstrom": [10.5, 10.5, 29.0], "elements": "Si Si O O Si O Si O O O O O Si O O O Si O O O O Si O O Si O O O O O Si O O O O O O Si O O Si O O O Si O O O O O O Si O Si O O O Si O Si Si O Si Si Si Si Si O Si O Si O O O O Hf O Hf O O Hf O O Hf Hf Hf O Hf Hf O Hf O O O O O O O O Hf Hf O O O Hf Hf O Hf O O O O O Hf O O Hf Hf O O O Hf O O O O O Hf O O O Hf Hf O O O O Hf Hf Hf O O O O Gd O O O O O O Y Y Gd Y O O Gd O Gd Y O O O", "tags": "11101100101010010100111100111001100011101110011100100000011110100000011022212222111112112111122221212221221222112112221111211121112221221121212111111111111111111111", "positions_angstrom": [[9.529, 6.094, 12.886], [1.906, 4.85, 13.213], [9.602, 7.711, 9.878], [8.092, 8.083, 7.668], [0.117, 2.758, 9.053], [8.79, 5.625, 11.499], [3.524, 4.917, 7.693], [3.116, 3.634, 6.749], [1.493, 8.494, 10.981], [4.098, 6.416, 5.201], [4.964, 4.944, 11.308], [0.769, 2.7, 5.772], [10.38, 8.411, 11.141], [2.774, 8.664, 6.171], [2.64, 6.227, 7.334], [7.484, 1.503, 9.75], [5.498, 5.743, 5.833], [10.046, 4.081, 9.887], [1.29, 6.825, 5.245], [4.812, 10.078, 5.765], [3.308, 10.342, 10.625], [3.643, 5.7, 10.745], [0.278, 5.062, 13.221], [5.709, 10.216, 10.21], [6.309, 0.128, 5.959], [5.06, 5.32, 7.34], [4.162, 1.221, 14.276], [3.772, 7.363, 10.76], [3.367, 4.921, 9.319], [6.863, 2.955, 7.403], [2.055, 2.389, 6.728], [4.945, 1.738, 8.93], [1.267, 0.86, 12.478], [10.346, 6.828, 7.586], [1.585, 2.335, 8.286], [8.13, 5.674, 8.681], [9.816, 9.911, 11.33], [6.556, 0.901, 10.982], [5.55, 2.226, 11.48], [6.619, 6.899, 5.777], [10.353, 0.904, 11.671], [0.012, 1.613, 10.19], [9.223, 2.139, 17.862], [3.594, 10.123, 8.2], [2.75, 7.057, 5.94], [2.637, 5.65, 14.408], [7.24, 3.953, 10.44], [7.161, 0.27, 12.254], [6.418, 1.572, 5.2], [9.166, 7.465, 5.345], [9.447, 1.671, 12.794], [3.431, 10.082, 6.594], [10.021, 4.987, 5.835], [7.791, 7.989, 6.06], [2.642, 0.963, 6.23], [6.151, 4.342, 5.226], [6.517, 0.387, 7.544], [3.049, 8.755, 11.362], [10.115, 7.572, 12.502], [4.393, 0.247, 9.422], [6.122, 3.844, 11.637], [9.66, 3.036, 7.755], [8.575, 4.813, 10.11], [9.029, 7.041, 8.507], [10.364, 6.546, 5.975], [6.956, 3.012, 5.769], [6.589, 1.735, 8.43], [8.534, 3.008, 5.373], [9.867, 3.431, 6.18], [3.527, 9.159, 12.844], [8.561, 3.053, 16.64], [7.341, 9.453, 5.507], [6.025, 7.336, 23.794], [8.417, 9.085, 21.786], [3.217, 0.335, 23.741], [3.399, 5.52, 16.246], [5.696, 2.086, 21.983], [9.834, 0.332, 22.272], [6.024, 0.336, 23.794], [3.168, 9.087, 21.784], [0.487, 7.381, 18.613], [6.93, 6.85, 16.39], [4.68, 5.618, 18.168], [5.7, 3.735, 18.248], [2.934, 2.31, 19.719], [7.168, 9.085, 23.371], [4.376, 7.325, 20.173], [8.175, 1.986, 19.684], [4.583, 7.336, 22.267], [1.923, 4.078, 19.737], [3.079, 8.916, 19.707], [6.702, 1.943, 18.174], [7.06, 3.952, 19.743], [5.696, 5.585, 21.982], [3.167, 2.087, 21.785], [0.775, 0.332, 23.797], [3.167, 5.589, 21.785], [6.703, 9.516, 14.829], [8.465, 3.837, 23.746], [8.435, 5.467, 19.638], [1.92, 5.583, 23.372], [6.024, 3.837, 23.796], [0.445, 9.084, 21.984], [9.988, 3.48, 15.951], [7.17, 5.585, 23.372], [1.92, 2.084, 23.372], [6.939, 9.283, 17.798], [7.169, 2.085, 23.372], [0.775, 3.834, 23.8], [3.216, 3.836, 23.74], [4.422, 3.866, 20.092], [4.462, 8.975, 18.304], [8.417, 2.087, 21.788], [5.71, 7.43, 17.84], [1.84, 7.248, 20.089], [3.217, 7.336, 23.743], [9.832, 7.333, 22.272], [4.584, 3.837, 22.268], [4.013, 0.368, 20.025], [9.558, 3.722, 20.122], [8.574, 6.241, 14.173], [3.168, 5.666, 19.665], [0.445, 5.584, 21.985], [2.176, 3.237, 13.397], [2.386, 3.71, 16.541], [9.598, 7.413, 20.165], [0.444, 2.084, 21.987], [3.54, 2.014, 16.047], [1.585, 9.18, 18.374], [7.172, 7.11, 19.302], [0.776, 7.334, 23.797], [1.921, 9.082, 23.371], [9.833, 3.833, 22.273], [4.642, 0.349, 16.558], [8.466, 7.336, 23.747], [8.466, 0.334, 23.745], [4.201, 2.252, 18.113], [5.475, 0.295, 18.411], [4.584, 0.337, 22.269], [8.208, 9.079, 19.549], [5.695, 9.086, 21.981], [9.483, 0.29, 19.939], [8.417, 5.588, 21.787], [9.878, 5.706, 18.221], [0.244, 0.27, 17.492], [2.423, 5.326, 11.743], [2.054, 6.089, 17.795], [1.754, 1.102, 15.89], [9.444, 0.11, 15.519], [1.411, 1.737, 18.659], [6.944, 0.197, 19.953], [0.647, 3.845, 17.963], [4.579, 9.372, 14.887], [6.955, 4.939, 15.065], [0.455, 2.108, 14.419], [4.325, 7.373, 16.091], [4.974, 4.081, 16.122], [8.228, 8.529, 15.943], [6.602, 4.04, 13.128], [7.781, 0.838, 14.185], [3.325, 1.427, 12.416], [7.61, 2.625, 15.414], [9.532, 8.745, 17.878], [7.659, 4.305, 17.248]]}, "structure_after_r2SCAN": {"cell_angstrom": [10.5, 10.5, 29.0], "elements": "Si Si O O Si O Si O O O O O Si O O O Si O O O O Si O O Si O O O O O Si O O O O O O Si O O Si O O O Si O O O O O O Si O Si O O O Si O Si Si O Si Si Si Si Si O Si O Si O O O O Hf O Hf O O Hf O O Hf Hf Hf O Hf Hf O Hf O O O O O O O O Hf Hf O O O Hf Hf O Hf O O O O O Hf O O Hf Hf O O O Hf O O O O O Hf O O O Hf Hf O O O O Hf Hf Hf O O O O Gd O O O O O O Y Y Gd Y O O Gd O Gd Y O O O", "tags": "11101100101010010100111100111001100011101110011100100000011110100000011022212222111112112111122221212221221222112112221111211121112221221121212111111111111111111111", "positions_angstrom": [[9.588, 6.037, 12.779], [1.916, 4.797, 13.071], [9.66, 7.655, 9.861], [8.092, 8.083, 7.668], [0.126, 2.755, 9.042], [8.76, 5.605, 11.447], [3.524, 4.917, 7.693], [3.116, 3.634, 6.749], [1.647, 8.312, 10.864], [4.098, 6.416, 5.201], [4.886, 4.609, 11.27], [0.769, 2.7, 5.772], [10.536, 8.314, 11.067], [2.774, 8.664, 6.171], [2.64, 6.227, 7.334], [7.598, 1.447, 9.653], [5.498, 5.743, 5.833], [10.083, 4.093, 9.864], [1.29, 6.825, 5.245], [4.812, 10.078, 5.765], [3.53, 10.137, 10.68], [3.699, 5.575, 10.683], [0.3, 4.992, 13.098], [5.89, 10.08, 10.059], [6.309, 0.128, 5.959], [5.06, 5.32, 7.34], [4.258, 1.177, 13.942], [3.963, 7.201, 10.583], [3.35, 4.794, 9.287], [6.863, 2.955, 7.403], [2.055, 2.389, 6.728], [4.967, 1.673, 8.999], [1.49, 0.766, 12.284], [10.346, 6.828, 7.586], [1.585, 2.335, 8.286], [8.13, 5.674, 8.681], [10.027, 9.825, 11.209], [6.759, 0.725, 10.875], [5.777, 2.037, 11.433], [6.619, 6.899, 5.777], [10.518, 0.81, 11.596], [0.022, 1.612, 10.165], [9.442, 1.688, 17.605], [3.594, 10.123, 8.2], [2.75, 7.057, 5.94], [2.668, 5.471, 14.323], [7.268, 3.891, 10.306], [7.445, 0.032, 12.063], [6.418, 1.572, 5.2], [9.166, 7.465, 5.345], [9.651, 1.479, 12.801], [3.431, 10.082, 6.594], [10.021, 4.987, 5.835], [7.791, 7.989, 6.06], [2.642, 0.963, 6.23], [6.151, 4.342, 5.226], [6.517, 0.387, 7.544], [3.202, 8.525, 11.309], [10.221, 7.502, 12.437], [4.505, 0.109, 9.411], [6.21, 3.681, 11.525], [9.66, 3.036, 7.755], [8.596, 4.791, 10.057], [9.029, 7.041, 8.507], [10.364, 6.546, 5.975], [6.956, 3.012, 5.769], [6.589, 1.735, 8.43], [8.534, 3.008, 5.373], [9.867, 3.431, 6.18], [3.647, 8.635, 12.83], [8.754, 2.662, 16.459], [7.341, 9.453, 5.507], [6.308, 6.845, 23.46], [8.7, 8.594, 21.453], [3.501, -0.156, 23.407], [3.598, 5.053, 16.028], [5.979, 1.595, 21.649], [10.117, -0.159, 21.938], [6.308, -0.155, 23.46], [3.451, 8.596, 21.45], [0.718, 6.899, 18.345], [7.169, 6.37, 16.328], [4.904, 5.116, 17.927], [5.912, 3.246, 18.062], [3.184, 1.808, 19.427], [7.452, 8.594, 23.037], [4.661, 6.886, 19.796], [8.387, 1.476, 19.401], [4.866, 6.845, 21.933], [2.215, 3.586, 19.435], [3.321, 8.451, 19.377], [6.92, 1.476, 17.893], [7.299, 3.402, 19.549], [5.979, 5.094, 21.648], [3.45, 1.596, 21.451], [1.059, -0.159, 23.463], [3.45, 5.098, 21.451], [6.876, 8.99, 14.568], [8.749, 3.345, 23.412], [8.656, 4.939, 19.304], [2.204, 5.092, 23.038], [6.308, 3.346, 23.462], [0.729, 8.593, 21.65], [10.142, 3.147, 15.747], [7.453, 5.094, 23.038], [2.204, 1.592, 23.038], [7.121, 8.783, 17.608], [7.453, 1.593, 23.038], [1.058, 3.342, 23.466], [3.499, 3.344, 23.406], [4.682, 3.367, 19.809], [4.612, 8.541, 17.883], [8.7, 1.596, 21.454], [5.915, 6.965, 17.706], [2.113, 6.776, 19.796], [3.5, 6.845, 23.409], [10.116, 6.842, 21.938], [4.867, 3.345, 21.934], [4.287, -0.132, 19.704], [9.835, 3.256, 19.799], [8.678, 6.177, 14.098], [3.397, 5.193, 19.378], [0.728, 5.092, 21.651], [2.204, 3.192, 13.093], [2.536, 3.248, 16.171], [9.868, 6.931, 19.869], [0.728, 1.593, 21.653], [3.784, 1.605, 15.801], [1.815, 8.671, 18.078], [7.428, 6.622, 19.096], [1.06, 6.842, 23.463], [2.205, 8.591, 23.037], [10.116, 3.342, 21.939], [5.005, -0.02, 16.174], [8.749, 6.845, 23.413], [8.749, -0.157, 23.411], [4.428, 1.783, 17.842], [5.74, -0.197, 18.083], [4.868, -0.154, 21.935], [8.461, 8.577, 19.263], [5.978, 8.595, 21.647], [9.736, -0.208, 19.616], [8.7, 5.096, 21.453], [10.138, 5.229, 17.949], [0.446, -0.224, 17.224], [2.429, 5.402, 11.657], [2.305, 5.605, 17.543], [1.993, 0.662, 15.657], [9.595, -0.371, 15.351], [1.647, 1.251, 18.419], [7.193, -0.264, 19.654], [0.858, 3.357, 17.745], [4.766, 8.784, 14.723], [7.135, 4.592, 14.972], [0.771, 1.883, 14.291], [4.637, 6.815, 15.837], [5.155, 3.608, 15.902], [8.474, 7.982, 15.62], [6.749, 3.97, 12.968], [7.964, 0.417, 14.093], [3.463, 1.617, 12.137], [7.746, 2.281, 15.268], [9.753, 8.226, 17.619], [7.899, 3.895, 17.182]]}, "run_times": ["melt and quench of 2 cells with the learned potential PET-MAD, 64 runs (164 atoms): 1,919 to 4,267 s each on 4 vCPUs (AMD EPYC, Intel Xeon).", "r²SCAN relaxation in VASP, 128 runs (164 atoms): 941 to 3,904 s each on 16 vCPUs (AMD EPYC, Intel Xeon).", "HSE06 single point in VASP, 4 runs (164 atoms): 1,253 to 2,311 s each on 16 vCPUs (AMD EPYC, Intel Xeon)."]}